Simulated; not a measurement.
{"material": "amorphous SiO₂/largely crystalline HfO₂ with an oxide layer of 75% Sr and 25% Ba", "family": "dipole layers between amorphous silica and largely crystalline hafnia", "design": {"dopant": "Ba", "codopant": "Sr", "share": 75}, "added_cations_1e14_per_cm2": {"Ba": 1.81, "Sr": 5.44}, "method": "Learned potentials made this structure. NEP89 quenched the two films, and PET-MAD relaxed them, and then, with every mass set to 25 u, melted the middle of the stack at 5000 K, held it at 3200 K for 4.5 ps, cooled it to 1400 K in 9 ps and then to 100 K, and relaxed it. r²SCAN at 500 eV (PAW, Γ point, dipole correction) then relaxed it for up to 12 steps, towards 0.12 eV/Å. Atoms tagged 0 stayed where the potentials put them, and those tagged 2 moved as one body. The undoped stacks' and crystalline oxides' values were calculated beforehand in the DFT code, with the same PAW files. A threshold shift is the vacuum step of a blank, which is the same stack with a layer of HfO₂, less this stack's.", "check_against_measurements": "This method missed its check: for six elements, differences between mean shifts were 0.32 V off, where 0.25 was allowed and predicting no change gives 0.44. That supports a large change's direction, and not its size. The other quantities are unchecked. No measured shift was compared for Ba. Measured with Sr alone, in other stacks: the most negative of five caps of unknown dose (Kirsch et al., Applied Physics Letters, 2008), whose shifts were 0.25 to 0.6 V in size (Sivasubramani et al., VLSI Symposium 2007).", "limits": "There is no silicon channel, gate metal or fixed charge, and the layer was put at the interface by hand. The potentials have no explicit long-range electrostatics. PET-MAD's energies favour large dipoles more than r²SCAN's do, so it probably exaggerates differences between layers. The slab's free faces can set its gap. The melt's height is fixed by an assumed volume for each oxide, which the added thickness mostly repeats.", "note": "This is one small glass. Its step scatters from glass to glass by 0.6 to 1.2 V, depending on the layer, so only the mean of many is a prediction. A state's shares are as the DFT code divides it among the atoms, and another division would give other shares.", "zero_of_the_shifts": "The blank only adds HfO₂ to HfO₂, which should shift nothing, yet its vacuum step lies 0.26 ± 0.05 V from that of the stack with no layer, for an unknown cause. So the zero of these shifts is unsure by about that much, and those from the blank were mostly more negative than the measured ones.", "threshold_shift_of_all_cells_V": {"mean": -1.08, "standard_error": 0.088, "cells": 127, "mean_from_the_stack_with_no_layer": -0.823}, "r2SCAN": {"vacuum_step_hafnia_less_silica_eV": -1.188, "slab_gap_eV": 3.782, "highest_filled_state_shares": {"O": 0.94, "Si": 0.04, "Hf": 0.0, "Ba": 0.0, "Sr": 0.01}, "lowest_empty_state_shares": {"O": 0.39, "Si": 0.0, "Hf": 0.61, "Ba": 0.0, "Sr": 0.0}, "threshold_shift_V": 0.271, "largest_force_left_eV_per_angstrom": 0.098, "dopants": {"Ba": {"effective_coordination_number": 3.62, "oxygen_bond_angstrom": 2.623, "share_of_its_oxygens_on_Si": 0.44, "share_of_its_oxygens_on_Hf": 0.67}, "Sr": {"effective_coordination_number": 5.09, "oxygen_bond_angstrom": 2.493, "share_of_its_oxygens_on_Si": 0.64, "share_of_its_oxygens_on_Hf": 0.56}}, "Si_O_Si_bridges": 40, "oxygens_on_one_Si": 16, "O_O_bonds": 0}, "structure_from_the_learned_potentials": {"cell_angstrom": [10.5, 10.5, 30.0], "elements": "O O O O O O O O O O Si O O Si O Si O Si Si Si O O Si O Si Si O O O O O O O O O Si Si Si Si O O O O Si Si Si Si O O O O O O Si O Si Si Si O Si Si O O O Si O O O O O O O O O Hf O O Hf O O O O Hf Hf O Hf Hf O O O O O O O Hf Hf Hf O O O Hf O O O O Hf O O O O O Hf Hf O O O O Hf O O O Hf Hf O O Hf Hf O O O Hf O Hf O O Hf Hf O Hf O Hf O O O O Ba O Sr Sr O O Sr O Sr O Sr Ba O O Sr", "tags": "1111110101100110011011001100011111101000000011001010110101000101010000002122121222221111211211111221122111122212122222112121221122222111112122111111111111111111", "positions_angstrom": [[2.266, 4.799, 11.081], [3.038, 6.029, 13.207], [8.666, 9.858, 10.875], [0.494, 0.236, 11.057], [10.25, 4.071, 10.823], [0.186, 6.462, 13.548], [4.453, 9.65, 7.072], [8.512, 0.509, 13.396], [8.537, 1.467, 6.623], [9.34, 6.516, 11.259], [3.655, 5.189, 11.986], [7.376, 3.233, 5.31], [0.946, 4.693, 7.312], [4.873, 0.421, 16.104], [5.722, 0.242, 10.941], [6.876, 3.673, 9.233], [5.668, 2.308, 6.835], [5.527, 9.294, 11.697], [1.005, 1.07, 12.382], [7.638, 4.477, 6.351], [7.675, 4.564, 10.352], [6.973, 2.125, 9.734], [7.037, 1.801, 6.095], [3.736, 7.984, 9.13], [9.348, 1.382, 14.542], [9.966, 10.177, 9.92], [4.227, 7.091, 6.724], [0.634, 2.072, 6.903], [2.06, 8.692, 7.205], [7.963, 5.998, 13.405], [4.344, 1.49, 15.049], [4.439, 6.147, 10.934], [6.777, 9.237, 12.762], [1.687, 2.427, 11.772], [9.21, 8.444, 13.061], [10.15, 5.696, 7.335], [9.259, 6.776, 12.898], [1.544, 3.213, 7.641], [5.978, 0.838, 9.482], [6.539, 0.26, 5.718], [0.088, 8.867, 9.037], [5.784, 6.479, 8.7], [7.687, 3.846, 7.849], [4.573, 2.698, 7.961], [1.3, 3.659, 17.375], [4.967, 7.199, 9.883], [0.469, 8.68, 7.455], [9.09, 5.178, 6.21], [5.99, 8.237, 10.532], [5.279, 3.87, 8.875], [4.141, 8.96, 12.31], [10.352, 9.984, 6.68], [1.789, 0.023, 13.261], [8.311, 9.662, 12.491], [9.738, 0.863, 8.81], [1.316, 3.574, 10.688], [5.798, 6.813, 7.093], [9.2, 5.235, 10.32], [4.536, 1.378, 8.917], [9.944, 0.983, 7.209], [3.575, 8.362, 7.542], [8.792, 6.0, 16.324], [6.461, 5.6, 6.264], [0.072, 1.929, 13.512], [6.073, 9.755, 6.934], [5.252, 9.339, 15.839], [9.519, 5.755, 8.829], [6.605, 8.215, 6.782], [3.15, 3.108, 7.3], [6.627, 10.364, 8.35], [1.504, 2.949, 9.229], [10.481, 7.232, 6.938], [4.641, 1.297, 22.873], [2.811, 7.315, 17.424], [1.139, 8.018, 24.262], [1.136, 9.272, 22.679], [6.483, 2.71, 20.59], [6.387, 5.434, 23.162], [1.315, 10.238, 18.876], [1.141, 6.547, 22.875], [6.387, 4.059, 24.632], [8.135, 9.274, 22.68], [9.888, 5.436, 23.162], [4.64, 2.767, 24.264], [9.882, 10.456, 21.104], [0.995, 3.84, 20.626], [2.964, 0.949, 19.128], [9.894, 5.099, 21.057], [8.138, 6.55, 22.872], [7.883, 5.23, 18.818], [2.919, 5.102, 20.992], [1.142, 4.021, 22.682], [6.702, 7.963, 20.401], [6.382, 0.015, 21.024], [2.86, 6.23, 19.197], [0.932, 9.198, 20.511], [4.604, 3.66, 20.531], [2.89, 1.619, 24.69], [2.888, 4.06, 24.641], [7.804, 2.742, 18.38], [8.214, 3.884, 20.345], [9.884, 1.621, 24.69], [2.89, 6.871, 24.69], [6.281, 5.2, 21.011], [3.471, 0.056, 17.05], [4.362, 8.556, 17.529], [2.988, 10.194, 20.922], [6.388, 9.311, 24.638], [8.139, 1.302, 22.864], [4.638, 6.549, 22.871], [4.8, 10.098, 18.974], [9.886, 0.184, 23.163], [8.231, 4.178, 16.712], [6.387, 6.868, 24.689], [9.888, 6.87, 24.688], [4.644, 9.274, 22.677], [4.636, 4.022, 22.681], [2.888, 0.185, 23.162], [4.364, 7.551, 19.569], [9.72, 8.299, 19.71], [1.137, 1.297, 22.879], [4.93, 9.114, 20.696], [4.64, 8.018, 24.262], [4.58, 2.266, 18.954], [2.889, 9.312, 24.631], [8.138, 2.768, 24.258], [6.472, 1.315, 18.985], [7.924, 10.415, 18.878], [8.138, 4.026, 22.676], [6.393, 1.618, 24.687], [8.137, 8.019, 24.263], [9.887, 4.062, 24.634], [6.391, 0.182, 23.162], [1.8, 2.188, 17.894], [2.655, 2.524, 20.522], [6.262, 6.325, 19.258], [8.248, 9.344, 20.495], [5.998, 1.173, 16.998], [1.138, 2.77, 24.266], [4.636, 4.976, 18.927], [2.889, 5.432, 23.167], [9.883, 9.312, 24.635], [1.655, 7.42, 20.089], [5.905, 7.282, 17.491], [4.502, 3.942, 12.443], [10.428, 7.402, 17.398], [10.018, 0.537, 15.726], [6.755, 6.999, 15.19], [1.298, 4.496, 13.893], [8.533, 2.688, 15.054], [2.21, 4.032, 16.11], [2.006, 8.145, 12.564], [10.24, 3.553, 17.053], [4.605, 3.464, 16.646], [1.464, 4.714, 18.672], [9.847, 1.221, 18.133], [6.788, 3.534, 13.148], [6.503, 4.513, 15.81], [9.938, 2.742, 20.13], [1.943, 1.012, 15.421]]}, "structure_after_r2SCAN": {"cell_angstrom": [10.5, 10.5, 30.0], "elements": "O O O O O O O O O O Si O O Si O Si O Si Si Si O O Si O Si Si O O O O O O O O O Si Si Si Si O O O O Si Si Si Si O O O O O O Si O Si Si Si O Si Si O O O Si O O O O O O O O O Hf O O Hf O O O O Hf Hf O Hf Hf O O O O O O O Hf Hf Hf O O O Hf O O O O Hf O O O O O Hf Hf O O O O Hf O O O Hf Hf O O Hf Hf O O O Hf O Hf O O Hf Hf O Hf O Hf O O O O Ba O Sr Sr O O Sr O Sr O Sr Ba O O Sr", "tags": "1111110101100110011011001100011111101000000011001010110101000101010000002122121222221111211211111221122111122212122222112121221122222111112122111111111111111111", "positions_angstrom": [[2.268, 4.745, 11.141], [3.125, 5.879, 13.269], [8.656, 9.747, 10.816], [0.453, 0.235, 11.012], [10.254, 4.014, 10.821], [0.244, 6.397, 13.582], [4.453, 9.65, 7.072], [8.592, 0.41, 13.264], [8.537, 1.467, 6.623], [9.463, 6.477, 11.24], [3.709, 5.115, 11.981], [7.376, 3.233, 5.31], [0.946, 4.693, 7.312], [4.933, -0.051, 15.941], [5.732, 0.229, 10.937], [6.876, 3.673, 9.233], [5.668, 2.308, 6.835], [5.535, 9.275, 11.683], [1.047, 0.982, 12.327], [7.638, 4.477, 6.351], [7.695, 4.554, 10.347], [6.975, 2.125, 9.738], [7.037, 1.801, 6.095], [3.736, 7.984, 9.13], [9.424, 1.176, 14.465], [9.945, 10.152, 9.894], [4.227, 7.091, 6.724], [0.634, 2.072, 6.903], [2.06, 8.692, 7.205], [8.067, 5.791, 13.306], [4.426, 1.049, 14.909], [4.371, 6.165, 10.926], [6.778, 9.205, 12.741], [1.716, 2.361, 11.752], [9.181, 8.321, 13.04], [10.15, 5.696, 7.335], [9.33, 6.667, 12.88], [1.544, 3.213, 7.641], [5.978, 0.838, 9.482], [6.539, 0.26, 5.718], [0.088, 8.867, 9.037], [5.784, 6.479, 8.7], [7.687, 3.846, 7.849], [4.573, 2.698, 7.961], [1.348, 3.171, 17.259], [4.958, 7.194, 9.881], [0.469, 8.68, 7.455], [9.09, 5.178, 6.21], [6.0, 8.214, 10.524], [5.279, 3.87, 8.875], [4.146, 8.924, 12.275], [10.352, 9.984, 6.68], [1.831, -0.125, 13.121], [8.32, 9.542, 12.428], [9.738, 0.863, 8.81], [1.325, 3.529, 10.699], [5.798, 6.813, 7.093], [9.229, 5.201, 10.312], [4.536, 1.378, 8.917], [9.944, 0.983, 7.209], [3.575, 8.362, 7.542], [8.885, 5.592, 16.218], [6.461, 5.6, 6.264], [0.162, 1.804, 13.511], [6.073, 9.755, 6.934], [5.298, 8.859, 15.684], [9.519, 5.755, 8.829], [6.605, 8.215, 6.782], [3.15, 3.108, 7.3], [6.627, 10.364, 8.35], [1.504, 2.949, 9.229], [10.481, 7.232, 6.938], [4.695, 0.738, 22.732], [2.916, 6.787, 17.273], [1.192, 7.459, 24.122], [1.19, 8.713, 22.539], [6.533, 2.199, 20.458], [6.441, 4.875, 23.021], [1.374, 9.71, 18.722], [1.195, 5.988, 22.734], [6.441, 3.5, 24.492], [8.189, 8.715, 22.539], [9.942, 4.876, 23.022], [4.694, 2.208, 24.123], [9.94, 9.934, 20.962], [1.052, 3.323, 20.484], [3.005, 0.45, 19.0], [9.947, 4.574, 20.912], [8.192, 5.991, 22.732], [7.942, 4.757, 18.695], [2.98, 4.592, 20.852], [1.195, 3.462, 22.542], [6.759, 7.461, 20.283], [6.438, -0.498, 20.883], [2.94, 5.721, 19.06], [0.988, 8.68, 20.369], [4.664, 3.149, 20.39], [2.944, 1.06, 24.549], [2.942, 3.501, 24.5], [7.856, 2.263, 18.263], [8.269, 3.375, 20.204], [9.937, 1.062, 24.549], [2.944, 6.312, 24.55], [6.333, 4.683, 20.872], [3.529, -0.409, 16.885], [4.414, 8.091, 17.387], [3.03, 9.674, 20.787], [6.442, 8.752, 24.497], [8.193, 0.743, 22.723], [4.692, 5.99, 22.73], [4.829, 9.601, 18.84], [9.94, -0.375, 23.022], [8.283, 3.798, 16.636], [6.441, 6.309, 24.548], [9.942, 6.311, 24.548], [4.698, 8.714, 22.537], [4.689, 3.463, 22.541], [2.942, -0.374, 23.022], [4.413, 7.041, 19.462], [9.758, 7.795, 19.57], [1.191, 0.738, 22.739], [4.986, 8.615, 20.554], [4.694, 7.459, 24.121], [4.625, 1.764, 18.818], [2.942, 8.752, 24.49], [8.192, 2.209, 24.118], [6.528, 0.82, 18.842], [7.975, 9.919, 18.734], [8.192, 3.467, 22.536], [6.447, 1.058, 24.546], [8.191, 7.46, 24.123], [9.941, 3.503, 24.493], [6.444, -0.377, 23.021], [1.816, 1.694, 17.783], [2.704, 2.005, 20.396], [6.313, 5.84, 19.142], [8.299, 8.844, 20.354], [6.06, 0.67, 16.862], [1.192, 2.211, 24.126], [4.712, 4.474, 18.777], [2.943, 4.873, 23.026], [9.937, 8.753, 24.494], [1.671, 6.903, 19.875], [6.001, 6.886, 17.422], [4.639, 3.882, 12.303], [10.555, 6.936, 17.313], [10.075, 0.254, 15.592], [6.832, 6.624, 15.144], [1.333, 4.365, 13.882], [8.562, 2.434, 14.988], [2.264, 3.511, 15.984], [2.073, 7.983, 12.498], [10.284, 3.135, 16.965], [4.698, 3.003, 16.52], [1.552, 4.212, 18.544], [9.897, 0.729, 18.002], [6.887, 3.285, 13.033], [6.549, 4.172, 15.742], [9.993, 2.228, 19.997], [2.025, 0.717, 15.305]]}, "run_times": ["melt and quench of 2 cells with the learned potential PET-MAD, 64 runs (160 atoms): 2,636 to 7,212 s each on 4 vCPUs (AMD EPYC, Intel Xeon).", "r²SCAN relaxation, 127 runs (160 atoms): 93 to 1,221 s each on 16 vCPUs (AMD EPYC, Intel Xeon).", "HSE06 single point, 4 runs (160 atoms): 686 to 1,504 s each on 16 vCPUs (AMD EPYC, Intel Xeon)."]}